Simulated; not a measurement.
{"formula": "MnGa4", "space_group": "Im-3m", "property": "relaxed structure and ground state", "method": {"name": "revPBE", "program": "dft", "in_general": "The crystal is relaxed with density functional theory in a plane-wave PAW code, using revPBE, a GGA functional, with spin. DFT starts from a learned potential's guess (PET-MAD or PET-OMat) where that lies near the starting structure, and from the starting structure too where the guess goes far. A few collinear magnetic orders are tried wherever a moment survives, and the relaxation keeps the starting symmetry unless such an order lowers it. All this is at 0 K, for perfectly ordered crystals, without zero-point energy, spin–orbit coupling, a Hubbard U or long-range dispersion forces."}, "structure": {"cell": {"a": 5.637}, "sites": [["Mn", "2a", 0, 0, 0], ["Ga", "8c", 0.25, 0.25, 0.25]], "relaxed_in": "revPBE", "starting_structure": "a calculated one from the Materials Project", "before_relaxation": {"space_group": "Im-3m", "cell": {"a": 5.544}, "sites": [["Mn", "2a", 0, 0, 0], ["Ga", "8c", 0.25, 0.25, 0.25]]}}, "values": {"volume_Å3_per_atom": 17.92, "density_g_per_cm3": 6.19, "formation_energy_eV_per_atom": -0.167, "band_gap_eV": 0.0, "magnetic_order": "antiferromagnetic", "net_spin_moment_μB_per_formula_unit": 0.0, "largest_atomic_spin_moment_μB": 1.31}, "notes_on_the_results": {"notes": ["Relaxed MnGa₄: space group Im-3m, 5 atoms in the primitive cell, 17.92 Å³ per atom, 6.19 g/cm³", "Neighbours: Mn has 8 Ga at 2.44 Å [cube]. Ga has 2 Mn at 2.44 Å (180° apart) and 6 Ga at 2.82 Å.", "Formation energy: −0.167 eV per atom, from α-Mn (space group I-43m, taken as ferrimagnetic, unlike the real metal) and α-Ga (space group Cmce).", "Magnetism: antiferromagnetic, with no net moment. Spins are opposed in all of the Mn–Mn pairs at 4.88 Å and in none at 5.64 Å. The spins form alternating (100) layers, 2.8 Å apart. The moments within atomic spheres, whose radii are about 0.4 of each atom's shortest bond and so grow with it, are Mn ±1.31 μB.", "This is the lowest state found from nine collinear starts. On the structure relaxed from parallel spins, rougher runs with fewer k-points give the states these energies in meV per Mn, by the share of Mn–Mn pairs that are opposed: this order (all at 4.88 Å), −59; parallel (0.8 μB on Mn), 0; half at 4.88 Å (0.8 μB on Mn), +42; no moments, +48. With the full k-points, and relaxed only where that promised a gain, this state lies 56 meV per Mn below parallel spins. Relaxing this order promised next to no gain, so its structure is the one to which the parallel start relaxed.", "Band gap (revPBE): none, so it is a metal. The density of states at the Fermi level, averaged over about 0.1 eV, is 0.29 per eV per atom."]}, "run_times": {"this_calculation": ["revPBE single point, 15 runs: from 6 s (5 atoms, 7×7×7 k-mesh, light settings) to 29 s (10 atoms, 500 k-points, spin-polarised) on 4 vCPUs (Intel Xeon), summing to 3.1 min.", "revPBE relaxation, 2 runs (5 atoms, 8×8×8 k-mesh, spin-polarised): 9 s (2 steps) and 11 s (5 steps) on 4 vCPUs (Intel Xeon).", "revPBE relaxation (10 atoms, 240 k-points, spin-polarised, 7 steps): 20 s on 16 vCPUs (Intel Xeon).", "revPBE single point with band energies (10 atoms, 500 k-points, bands at 68 k-points, spin-polarised): 25 s on 4 vCPUs (Intel Xeon).", "Together these used 21 vCPU-minutes."]}}